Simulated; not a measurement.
{"step": "cyclo[C(CHCH)CHCHCHCHCH]* → cyclo[C(CHCH)CCHCHCHCH]* + H*", "face": "Ru(10-15)", "about": "Part of a network of reactions for the thermal atomic layer deposition of Ru on itself. The slab was cut from the crystal at rev-vdW-DF2's lattice (a = 2.711, c = 4.276 Å), and is 7.2 Å thick, with its lowest 50% of atoms held. It has narrow (0001) terraces, between steps of both close-packed sorts. In rev-vdW-DF2's tests of this slab with Cl, CO and an adatom, a finer k-mesh than the energies' moved an energy of adsorption by up to 0.01 eV (0.6%), a wider cell (where the site was the same) by 0.01 eV (0.6%), and more held layers by 0.13 eV (7.0%), where the percentages are of those energies' mean size.", "method": "Plane-wave PAW DFT in our DFT code. rev-vdW-DF2 made the structures and vibrations, from starts that learned potentials proposed, and r²SCAN+rVV10, optB88-vdW and RPBE are single points on those structures. optB88-vdW is close kin to rev-vdW-DF2, so their agreement shows little, and RPBE has no dispersion, so it binds large fragments too weakly. A star marks what is adsorbed. Each fragment is alone in its cell on a clean face, where a film that grows is crowded and rough. Energies are electronic, with no zero-point energy unless they say so. The slab is Ru80, with its lowest 40 atoms held, in a cell of 1.35 nm² by 22.5 Å, with a dipole correction. Its k-mesh is 2×2 shifted for structures and 3×3 for energies, which are extrapolated from a Gaussian smearing of 0.2 eV. Each energy had a search for lower electronic states. rev-vdW-DF2's also tested for a magnet, and the other methods have spin only where it found one. Wavenumbers are with the slab held still, so by the reduced mass the stretch of a bond to one of its atoms is too low, by up to about half where that atom is much the lighter. Reactants and products are each at their lowest found, and apart, from runs that aren't among those timed here. Atoms count as bonded within 1.22 times the sum of their covalent radii plus 0.1 Å, and hollows of different stacking aren't told apart.", "search": "The learned potential PET-MAD began 18 scans and 40 guesses with the bonds half made, and refined the lowest, which it also tried at 24 other places. Another learned potential climbed from 32 copies of the lowest tops. DFT tried 4 of the lowest paths, and a lower one may exist. Moves between sites and conformers are taken to be faster than the step. One calculator jumped between all these structures, which is the likely cause of any warning on its trajectory's energy.", "known_errors": ["Against 15 barriers of small molecules on Ru, Rh, Ir and NiAl, derived from measurements (three are those of functionals that match molecular beams, one of them RPBE), the mean absolute error was 0.41 eV (46% of the mean size) in rev-vdW-DF2, 0.50 (55%) in r²SCAN+rVV10, 0.35 (39%) in optB88-vdW and 0.16 (18%) in RPBE. On average rev-vdW-DF2 put the 7 from the gas 0.56 eV (77%) too low, the 5 splittings on the surface 0.29 eV (31%) too low and the 3 recombinations 0.28 eV (22%) too high. In rev-vdW-DF2, 29 differences between them of over 0.2 eV (0.87 on average) were 58% off, and 86% had the right sign. So rev-vdW-DF2 missed our pass mark (0.2 eV and 25%, with differences under 50% off and 85% right in sign). RPBE met it. Trends between faces are barely tested. No measured case had a halogen, a precursor or a large ligand, or was on Mo or a silicide.", "A random 162 steps were searched again on PET-MAD alone, about three times as hard and from another seed. In rev-vdW-DF2 its top was over 0.1 eV lower (about 14% of a typical barrier) in 24, and that much higher in 11. Only 10 of the lower ones were converged saddles that lead to the products, and those were at most 0.5 eV lower.", "As a test of the program alone, VASP made r²SCAN+rVV10 single points on the same structures for 1099 steps of smaller fragments without spin. Its barriers differed from our DFT code's by a mean 0.004 eV (0.6% of their mean size), and by at most 0.03."], "outcome": "The top is a saddle that was converged on DFT's forces, with a negative curvature along its mode. DFT relaxations from its two sides gave the structures before and after it. Those could stop at 0.05 eV/Å, so either may be a shelf and no true minimum.", "top_above_the_reactants_eV": {"rev-vdW-DF2": 0.75, "r²SCAN+rVV10": 0.72, "optB88-vdW": 0.84, "RPBE": 0.96, "range": "0.24 eV, 29% of their mean size (0.12 eV without RPBE)"}, "reaction_energy_eV": {"rev-vdW-DF2": -0.1, "r²SCAN+rVV10": -0.23, "optB88-vdW": 0.01, "RPBE": 0.21, "range": "0.44 eV, 320% of their mean size (0.24 eV without RPBE)", "signs": "differ, but only by RPBE's"}, "rates": {"about": "By transition-state theory, at kT/h over the highest in free energy of the top and the two sides, with no tunnelling, diffusion or count of equivalent paths. Where two fragments meet, a constant is per site, and is to be multiplied by both coverages. The adsorbate's atoms vibrate harmonically on a rigid slab, with imaginary modes and those under 50 cm⁻¹ raised to that, which understates the entropy of what is loosely bound.", "°C": [200, 300, 400], "forward": {"rev-vdW-DF2_zero_point_change_to_the_top_eV": -0.17, "rev-vdW-DF2_prefactor_over_the_top_at_300_°C_per_s": "1.0e+13", "log10_rate_constant_per_s": {"rev-vdW-DF2": [6.7, 7.9, 8.7], "r²SCAN+rVV10": [7.1, 8.2, 9.0], "optB88-vdW": [5.7, 7.1, 8.0], "RPBE": [4.5, 6.1, 7.2], "range": [2.6, 2.1, 1.8], "range_without_RPBE": [1.4, 1.1, 1.0]}}, "backward": {"rev-vdW-DF2_zero_point_change_to_the_top_eV": 0.01, "rev-vdW-DF2_prefactor_over_the_top_at_300_°C_per_s": "1.1e+13", "log10_rate_constant_per_s": {"rev-vdW-DF2": [3.8, 5.5, 6.6], "r²SCAN+rVV10": [2.8, 4.7, 6.0], "optB88-vdW": [4.0, 5.6, 6.8], "RPBE": [4.9, 6.4, 7.4], "range": [2.1, 1.7, 1.4], "range_without_RPBE": [1.2, 0.9, 0.8]}}}, "in_rev-vdW-DF2": {"apart": {"cyclo[C(CHCH)CHCHCHCHCH]*": "C to 3 Ru; C to 1 Ru (×6)", "cyclo[C(CHCH)CCHCHCHCH]*": "C to 2 Ru (×2); H to 1 Ru; C to 1 Ru (×5); C to 3 Ru", "H*": "H to 2 Ru"}, "along_the_path": {"before": {"eV_against_the_top_on_the_structures_mesh": -0.45, "parting_C14–H15_Å": 1.1, "bonded": "C to 3 Ru; C to 1 Ru (×6)"}, "top": {"eV_against_the_top_on_the_structures_mesh": 0.0, "parting_C14–H15_Å": 1.54, "bonded": "C to 2 Ru (×2); C to 1 Ru (×6); H to 1 Ru"}, "after": {"eV_against_the_top_on_the_structures_mesh": -0.74, "parting_C14–H15_Å": 3.66, "bonded": "C to 2 Ru; C to 1 Ru (×6); C to 3 Ru; H to 2 Ru"}}, "at_the_top": {"bonds_to_the_slab_Å": {"C1–Ru(s)": [2.09, 2.14], "C3–Ru(s)": [2.24], "C5–Ru(s)": [2.45], "C6–Ru(s)": [2.17], "C8–Ru(s)": [2.33], "C10–Ru(s)": [2.12], "C12–Ru(s)": [2.4], "C14–Ru(s)": [2.03, 2.52], "H15–Ru(s)": [1.68]}, "own_bonds_Å": {"C1–C3": 1.45, "C3–C5": 1.47, "C5–C6": 1.47, "C6–C8": 1.44, "C8–C10": 1.45, "C10–C12": 1.45, "C5–C14": 1.45, "C12–C14": 1.45}, "bader_charge_e": -0.99, "bader_charges_e": {"C1": -0.35, "C3": -0.1, "C5": -0.05, "C6": -0.12, "C8": -0.11, "C10": -0.13, "C12": -0.12, "C14": -0.22}, "work_function_eV": {"clean": 4.87, "with_it": 4.29}, "d_band_centre_of_the_bonded_atoms_when_clean_eV": -1.45, "largest_move_of_a_slab_atom_Å": 0.12, "wavenumbers_cm-1": "832i 94 170 207 261 267 293 312 390 427 466 487 516 553 584 600 617 695 718 734 772 802 857 876 914 962 995 1031 1093 1119 1141 1180 1275 1309 1326 1359 1366 1393 1764 2706 2994 2998 3021 3022 3083", "structure_Å": "C1 0.00 0.00 1.23; H2 -0.34 -0.84 1.90; C3 1.44 0.13 1.29; H4 1.96 -0.68 1.82; C5 2.34 1.26 1.02; C6 3.70 1.24 1.59; H7 3.97 0.36 2.18; C8 4.37 2.48 1.90; H9 5.21 2.45 2.59; C10 3.73 3.76 1.68; H11 3.94 4.58 2.37; C12 2.48 3.78 0.95; H13 1.84 4.65 1.11; C14 1.83 2.54 0.58; H15 0.35 2.72 0.93; Ru(s) 0.68 -0.38 -0.76; Ru(s) -1.53 0.78 0.05; Ru(s) 2.72 1.26 -1.41; Ru(s) 5.06 1.48 -0.08; Ru(s) 4.80 4.21 -0.09; Ru(s) 2.44 3.97 -1.44; Ru(s) 0.28 2.43 -0.72"}}, "run_times": ["a search for a fragment's poses with the learned potential PET-MAD (95 atoms): 871 s on 16 vCPUs (Intel Xeon).", "a search for a step's saddles with the learned potential PET-MAD (95 atoms): 911 s on 16 vCPUs (Intel Xeon).", "rev-vdW-DF2 search for a saddle and its ends in our DFT code, with the learned potential PET-MAD choosing the steps, 2 runs (95 atoms): 1,159 to 1,257 s each on 16 vCPUs (AMD EPYC).", "rev-vdW-DF2 relaxation of a slab in our DFT code (80 atoms): 45 s on 16 vCPUs (AMD EPYC).", "rev-vdW-DF2 single point on a slab in our DFT code, with a search for lower electronic states, 3 runs (80 to 95 atoms): 29 to 1,290 s each on 16 vCPUs (AMD EPYC, Intel Xeon).", "r²SCAN+rVV10 single point on a slab in our DFT code, with a search for lower electronic states, 2 runs (80 to 95 atoms): 156 to 639 s each on 16 vCPUs (AMD EPYC, Intel Xeon).", "optB88-vdW single point on a slab in our DFT code, with a search for lower electronic states, 2 runs (80 to 95 atoms): 54 to 90 s each on 16 vCPUs (AMD EPYC, Intel Xeon).", "RPBE single point on a slab in our DFT code, with a search for lower electronic states, 2 runs (80 to 95 atoms): 37 to 165 s each on 16 vCPUs (AMD EPYC, Intel Xeon).", "searches for saddles and their ends with a learned potential, and not DFT (95 atoms): 19 s on one shared H100.", "rev-vdW-DF2 force constants of an adsorbate by finite differences in our DFT code, 3 runs (95 atoms): 1,250 to 2,147 s each on 16 vCPUs (Intel Xeon)."]}